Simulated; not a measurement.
{"formula": "CsNbSe3", "space_group": "Cmc2_1", "property": "band gap", "method": {"name": "HSE06, without phonons or spin–orbit coupling, but for the values that name the coupling", "program": "dft", "known_error": "In our tests on 27 semiconductors to which it gave under 1 eV, HSE06 missed the measured gap by 0.2 eV on average."}, "notes": ["The change that spin–orbit coupling makes to the gap is from HSE06 made self-consistent with it."], "values": {"band_gap_eV": 0.51, "gap_type": "direct", "valence_top_at": "Γ", "conduction_bottom_at": "Γ", "least_direct_gap_eV": 0.51, "band_gap_with_spin_orbit_eV": 0.53, "least_direct_gap_with_spin_orbit_eV": 0.53}, "structure": {"cell": {"a": 7.546, "b": 12.975, "c": 6.169}, "sites": [["Cs", "4a", 0, 0.1584, 0], ["Nb", "4a", 0, 0.4718, 0.22], ["Se", "4a", 0, 0.3457, 0.5256], ["Se", "8b", 0.2398, 0.4131, 0.9928]], "relaxed_in": "r²SCAN+rVV10", "starting_structure": "a calculated one from the Alexandria database"}, "ground_state": {"method": "r²SCAN+rVV10", "program": "dft", "energy_above_hull_meV_per_atom": 0, "band_gap_eV": 0.16, "magnetic_order": "none"}, "run_times": {"this_property": ["HSE06 single point with band energies, 4 runs (10 atoms): from 21 s (3×3×3 k-mesh, bands at 3 k-points) to 60 s (3×3×3 k-mesh, bands at 5 k-points) on 16 vCPUs, summing to 2.6 min.", "HSE06 single point, 2 runs (10 atoms): 13 s (3×3×3 k-mesh) and 37 s (75 k-points) on 16 vCPUs.", "r²SCAN+SOC single point with band energies (10 atoms, 48 k-points, with a search for the band edges over many further k-points): 15 s on 16 vCPUs (AMD EPYC).", "HSE06+SOC single point with band energies, 2 runs (10 atoms, 3×3×3 k-mesh): 4.0 min (bands at 1 k-point) and 6.8 min (bands at 5 k-points) on 32 vCPUs (Intel Xeon).", "r²SCAN single point, 2 runs (10 atoms): 8 s (36 k-points) and 28 s (120 k-points) on 4 vCPUs.", "r²SCAN single point with band energies (10 atoms, 80 k-points, bands at 84 k-points): 14 s on 16 vCPUs (Intel Xeon).", "r²SCAN single point with band energies (10 atoms, 80 k-points, bands at 4 k-points): 14 s on 4 vCPUs (Intel Xeon).", "Together these used 6.9 vCPU-hours."]}}